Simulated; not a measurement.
{"subject": "A step of wet etching: the W–O bond of WO₂(OH)–OWO₂OH, attacked in water by water, with 4 further water molecules", "context": "The cluster is a free molecule that stands for one site of WO₃, as on the metal in an oxidising bath, with no lattice to hold it. A metal starts with at most four neighbours here, fewer than it has in many solids, and so may react far more easily than its film. Its levels include its uptake of water, which is taken to be fast, so they aren't like for like with a nonmetal's. It can take up only the case's own few waters, which it shares with any second metal, so it may still have too few. The etchant is met in rinses and every aqueous bath. Clusters and etchants are crossed systematically, so this needn't be a workable etch, and one step's rate isn't a film's etch rate.", "cluster_smiles": "[O]=[W](=[O])([OH])[O:2][W:1](=[O])(=[O])[OH]", "etchant_smiles": "[OH2:3]", "numbered_atoms": "1 is the centre, 2 leaves it, and 3 or an atom like it attacks. Protons on N, O, S and halogens are free to move, so the names are of the starting forms.", "total_charge": 0, "method": {"search": "A learned potential (OrbMol-v2), with a correction for the solvent that we fitted to DFT, searched at random for the complexes, intermediates and saddles, with protons passing directly or by way of the other molecules. It kept only paths on which the named etchant breaks the named bond, though a water may bind the centre too, and which leave the cluster's other bonds whole. So an attack by another of the molecules, on another bond or on a capping group may be faster. It also left out structures with a further bridge to a metal, which can be much lower. Most of that search ran on a quicker network that we taught to copy the potential, which then refined the lowest. A second search tried more of the waters on each metal, and other ways of sharing them and their protons, at the minima and saddles of the likelier paths, and a third did so again at those that then seemed to decide the barrier. DFT converged those that seemed clearly lower, and ωB97M-V chose among them. B3LYP-D4 binds each of a metal's ligands about 10 kJ/mol more weakly than ωB97M-V. That, and its liking for H₃O⁺, were then allowed for in choosing those forms, the paths and the side wells. All structures are closed shells, so no path by way of radicals, or of the solid's own electrons and holes, was searched.", "structures_and_vibrations": "B3LYP-D4 in PySCF, in a C-PCM continuum of water with SMD's radii (but at least 2 Å for metals), then converged the lowest candidates, followed each saddle downhill to both its ends by relaxations in short steps, and gave the vibrations, by differences of its forces. Its basis is def2-SVP on H to F, and def2-TZVP on heavier atoms without the main groups' f functions, with diffuse functions on N, chalcogens and halogens. Every structure, vibration and energy here is from DFT or beyond. ", "energies": "Final energies are single points by PySCF, in the def2-TZVPD basis with density fitting, in SMD's continuum of water at 25 °C, with SMD18's radii for Br and I and at least 2 Å for each metal. Elements past Kr have def2's scalar-relativistic core potentials, and there is no other relativity, no spin–orbit coupling and no counterpoise correction. The second continuum is C-PCM, with 1.2 times the van der Waals radii (1.32 Å for H, and at least 2.4 Å for metals) and no surface tensions. The values in a vacuum are on the same structures. There most ions with two or more negative charges don't bind their last electrons, which only the basis holds in. CCSD(T) is a composite estimate of its basis limit in a vacuum, with ωB97M-V's solvation energy added: Hartree–Fock in quadruple zeta, MP2's correlation extrapolated from triple and quadruple zeta (both by PySCF), and Psi4's DLPNO-CCSD(T) less its local MP2 in triple zeta, with its normal cut-offs, but for a tight one on pairs and looser ones on triples. The bases are jun-cc-pV(n+d)Z for H, B to F and Al to Cl, cc-pwCVnZ for the d block, and aug-cc-pwCVnZ less its highest diffuse shell for the heavier p block, with core potentials from Cu on. The d block's outer cores and the heavier p block's d shells are correlated, and other cores are frozen. On 14 small reactions of ours, the local approximation was 0.014 eV (0.6% of their mean size) from canonical CCSD(T) on average, and at most 0.04 eV (3%), and bound every complex a little too weakly.", "charges_and_bond_orders": "Charges, Wiberg's bond orders (both in intrinsic atomic orbitals) and frontier levels are ωB97M-V's in SMD. Atoms are numbered by their lines in that point's own structure, and angles are in degrees.", "free_energies": "A free energy adds to each method's energy the zero-point and thermal terms of a rigid rotor and harmonic oscillator, with Grimme's free-rotor entropy for soft modes, at 1 mol/L. Each state is the lowest arrangement that was found for it, with no symmetry number or entropy of conformers, so values are for one bond. Changes of conformer and of hydrogen bonds, the moves of protons away from an intermediate's centre or within the reactants' and products' complexes, and a metal's uptake of water are all taken to be fast.", "barriers_and_rates": "The barrier is the largest rise in free energy along the path, from the separate reactants, their complex, or any intermediate that is reached before that rise's top. B3LYP-D4, with estimated thermal terms, judges which minima off the path are so reached. But where such a minimum seemed deep enough to raise the barrier, and its way in lay within about 30 kJ/mol of that top, ωB97M-V at 25 °C settles it for all methods. Every method's barrier is along the path that is lowest by ωB97M-V, which needn't be its own lowest. Rates are Eyring's, with no tunnelling or recrossing. The continuum is that of pure water at 25 °C at every temperature, which is a rough stand-in for a hot or concentrated bath, and its own entropy is counted in the energy. Bringing molecules together costs a gas's entropy here, so a barrier from the separate reactants probably grows too fast with temperature, by roughly 15 kJ/mol in 100 K, and these rates give no reliable activation energy."}, "known_errors": "These calculations missed their check against measurements, in every method. On 31 measured rates of molecules in water, ωB97M-V's barriers are 13 kJ/mol (17%) off on average, which is over a hundredfold in rate. It orders 49 of 53 clearly different pairs of molecules' rates rightly, but its differences are about as far off as the measured ones are large. Against 19 etch rates of Si, Ge and their compounds, each taken as one site's barrier, it's 27 kJ/mol (30%) off, and orders only 16 of 21 clear pairs rightly, so it doesn't predict selectivities. Its 22 activation energies are 30 kJ/mol (51%) too low on average. No molecule tested an oxidation, fluoride's attack on Si, or any bond of Si or Ge but Si–O, and nothing tested HfO₂, ZrO₂, a low-k film or any III–V compound but AlN. For metals, ωB97M-V's barriers are 15 kJ/mol (29%) too low on average for eight exchanges on dissolved Al and Ga. Against nine etch rates of metals' oxides they are 44 (54%) too low, and order only 8 of 14 clear pairs rightly. In our own tests, three new searches in place of the one, with an earlier and less thorough way of following them up, moved 102 barriers by 4 kJ/mol (6%) on average, 13 of them by over 10, and by at most 26. Converging and vibrating the structures again in a triple-zeta basis on every atom moved 21 smaller cases' barriers by 1.2 kJ/mol (1.4%) on average, and by at most 4. The forces leave out the grid's response. Adding it, on a finer grid, moved 34 structures' free energies by 0.3 kJ/mol on average (0.4% of a typical barrier), and by at most 3.", "separate_reactants": {"about": "The zero of every level is the cluster alone at 1 mol/L, and the etchant together with its waters at 11.1 mol/L, which is pure water's 55.3 shared among such clusters, each in the continuum. Its metal has taken up no more water there, so the other levels include any that it then binds.", "cluster": {"centre": "W6", "centre's_charge": 2.16, "centre's_neighbours": [{"atoms": "W6–O5", "group": "O(W), which leaves", "length_ang": 1.892, "bond_order": 0.8, "charge": -0.81, "hydrogen_bonds_accepted": 0}, {"atoms": "W6–O7", "group": "OH", "length_ang": 1.877, "bond_order": 0.91, "charge": -0.78, "hydrogen_bonds_accepted": 0, "angle_from_the_leaving_atom": 113}, {"atoms": "W6–O8", "group": "O", "length_ang": 1.726, "bond_order": 1.68, "charge": -0.71, "hydrogen_bonds_accepted": 0, "angle_from_the_leaving_atom": 110}, {"atoms": "W6–O9", "group": "O", "length_ang": 1.725, "bond_order": 1.69, "charge": -0.71, "hydrogen_bonds_accepted": 0, "angle_from_the_leaving_atom": 109}], "highest_filled_eV": -11.31, "lowest_empty_eV": 0.129, "imaginary_modes_counted_as_real_per_cm": ["20i"]}, "etchant_with_its_waters": {"molecules": "5 H₂O", "highest_filled_eV": -11.423, "imaginary_modes_counted_as_real_per_cm": ["6i"]}}, "mechanism": "hydrolysis, in which the metal's uptake of water isn't counted as a step of its own", "lowest_path_found": [{"point": "the reactants' complex", "molecules": "W₂H₁₀O₁₁ + H₂O", "free_energy_at_25_C_kJ_per_mol": {"ωB97M-V": -54.2, "PBE0-D3(BJ)": -36.7, "r²SCAN-D4": -61.4, "LC-ωPBE-D3(BJ)": -54.9, "ωB97M-V in C-PCM": -88.2}, "energy_without_thermal_terms_by_ωB97M-V_kJ_per_mol": -135.3, "centre": "W6", "centre's_charge": 2.07, "centre's_neighbours": [{"atoms": "W6–O5", "group": "O(W), which leaves", "length_ang": 1.911, "bond_order": 0.76, "charge": -0.83, "hydrogen_bonds_accepted": 0}, {"atoms": "W6–O7", "group": "O", "length_ang": 1.732, "bond_order": 1.68, "charge": -0.7, "hydrogen_bonds_accepted": 0, "angle_from_the_leaving_atom": 101}, {"atoms": "W6–O8", "group": "O", "length_ang": 1.757, "bond_order": 1.51, "charge": -0.76, "hydrogen_bonds_accepted": 1, "angle_from_the_leaving_atom": 96}, {"atoms": "W6–O9", "group": "OH", "length_ang": 1.94, "bond_order": 0.77, "charge": -0.84, "hydrogen_bonds_accepted": 0, "angle_from_the_leaving_atom": 152}, {"atoms": "W6–O12", "group": "OH₂", "length_ang": 2.448, "bond_order": 0.16, "charge": -0.7, "hydrogen_bonds_accepted": 1, "angle_from_the_leaving_atom": 80}, {"atoms": "W6–O14", "group": "OH₂", "length_ang": 2.251, "bond_order": 0.27, "charge": -0.74, "hydrogen_bonds_accepted": 0, "angle_from_the_leaving_atom": 77}]}, {"point": "saddle 1", "what": "Between the two ends of its descents, W6–O5 breaks.", "unstable_mode_per_cm": "49i", "that_mode_mostly_changes": ["O5–W6"], "free_energy_at_25_C_kJ_per_mol": {"ωB97M-V": -11.2, "PBE0-D3(BJ)": 6.2, "r²SCAN-D4": -15.2, "LC-ωPBE-D3(BJ)": -11.4, "ωB97M-V in C-PCM": -42.5}, "energy_without_thermal_terms_by_ωB97M-V_kJ_per_mol": -84.7, "centre": "W6", "centre's_charge": 2.09, "centre's_neighbours": [{"atoms": "W6–O5", "group": "O(W), which leaves", "length_ang": 3.159, "bond_order": 0.03, "charge": -0.72, "hydrogen_bonds_accepted": 1}, {"atoms": "W6–O7", "group": "O", "length_ang": 1.734, "bond_order": 1.68, "charge": -0.72, "hydrogen_bonds_accepted": 0, "angle_from_the_leaving_atom": 80}, {"atoms": "W6–O8", "group": "O", "length_ang": 1.733, "bond_order": 1.66, "charge": -0.73, "hydrogen_bonds_accepted": 0, "angle_from_the_leaving_atom": 175}, {"atoms": "W6–O9", "group": "OH", "length_ang": 1.971, "bond_order": 0.67, "charge": -0.83, "hydrogen_bonds_accepted": 1, "angle_from_the_leaving_atom": 71}, {"atoms": "W6–O12", "group": "OH", "length_ang": 1.895, "bond_order": 0.87, "charge": -0.82, "hydrogen_bonds_accepted": 0, "angle_from_the_leaving_atom": 72}, {"atoms": "W6–O14", "group": "OH₂", "length_ang": 2.278, "bond_order": 0.25, "charge": -0.74, "hydrogen_bonds_accepted": 0, "angle_from_the_leaving_atom": 83}]}, {"point": "the products' complex", "molecules": "2 WH₆O₆", "free_energy_at_25_C_kJ_per_mol": {"ωB97M-V": -29.2, "PBE0-D3(BJ)": -7.6, "r²SCAN-D4": -32.9, "LC-ωPBE-D3(BJ)": -28.3, "ωB97M-V in C-PCM": -63.9}, "energy_without_thermal_terms_by_ωB97M-V_kJ_per_mol": -102.2, "centre": "W6", "centre's_charge": 2.07, "centre's_neighbours": [{"atoms": "W6–O5", "group": "OH(W), which leaves", "length_ang": 6.149, "bond_order": 0, "charge": -0.85, "hydrogen_bonds_accepted": 0}, {"atoms": "W6–O7", "group": "OH₂", "length_ang": 2.319, "bond_order": 0.23, "charge": -0.75, "hydrogen_bonds_accepted": 0}, {"atoms": "W6–O8", "group": "O", "length_ang": 1.744, "bond_order": 1.58, "charge": -0.71, "hydrogen_bonds_accepted": 1}, {"atoms": "W6–O9", "group": "O", "length_ang": 1.731, "bond_order": 1.7, "charge": -0.69, "hydrogen_bonds_accepted": 0}, {"atoms": "W6–O12", "group": "OH", "length_ang": 1.937, "bond_order": 0.77, "charge": -0.83, "hydrogen_bonds_accepted": 0}, {"atoms": "W6–O13", "group": "OH", "length_ang": 1.962, "bond_order": 0.68, "charge": -0.81, "hydrogen_bonds_accepted": 1}, {"atoms": "W6–O14", "group": "OH₂", "length_ang": 2.336, "bond_order": 0.22, "charge": -0.72, "hydrogen_bonds_accepted": 0}]}], "barrier": {"at_25_C_kJ_per_mol": {"ωB97M-V": 43.0, "PBE0-D3(BJ)": 42.9, "r²SCAN-D4": 46.2, "LC-ωPBE-D3(BJ)": 43.6, "ωB97M-V in C-PCM": 45.7}, "range_over_the_methods_kJ_per_mol": 3.3, "that_range_as_percent_of_ωB97M-V's_barrier": 8, "by_ωB97M-V_it_runs": "from the reactants' complex to saddle 1", "its_parts_by_ωB97M-V_kJ_per_mol": {"energy_in_a_vacuum": 19.1, "the_continuum": 31.5, "zero_point_energy": -6.7, "thermal_enthalpy": -0.3, "minus_T_times_entropy": -0.7}, "the_same_rise_by_the_structures'_B3LYP-D4_kJ_per_mol": 44.7}, "rates": [{"celsius": 25, "barrier_by_ωB97M-V_kJ_per_mol": 43.0, "log10_of_the_rate_per_second_in_pure_water": {"ωB97M-V": 5.3, "PBE0-D3(BJ)": 5.3, "r²SCAN-D4": 4.7, "LC-ωPBE-D3(BJ)": 5.2, "ωB97M-V in C-PCM": 4.8}}, {"celsius": 80, "barrier_by_ωB97M-V_kJ_per_mol": 43.4, "log10_of_the_rate_per_second_in_pure_water": {"ωB97M-V": 6.4, "PBE0-D3(BJ)": 6.5, "r²SCAN-D4": 6.0, "LC-ωPBE-D3(BJ)": 6.4, "ωB97M-V in C-PCM": 6.0}}, {"celsius": 160, "barrier_by_ωB97M-V_kJ_per_mol": 44.2, "log10_of_the_rate_per_second_in_pure_water": {"ωB97M-V": 7.6, "PBE0-D3(BJ)": 7.6, "r²SCAN-D4": 7.2, "LC-ωPBE-D3(BJ)": 7.6, "ωB97M-V in C-PCM": 7.3}}], "net_reaction": {"about": "That bond's reaction with the neutral reagent, between separate molecules in the continuum with no explicit water, each at 1 mol/L but for water, which is pure. Against eight measured equilibria, ωB97M-V's net reactions are 28 kJ/mol (109%) too favourable for the four in which HF replaces a borate's OH, and 6 (47%) off on average for the rest.", "smiles": "O + [O]=[W](=[O])([OH])[O][W](=[O])(=[O])[OH] >> [O]=[W](=[O])([OH])[OH] + [O]=[W](=[O])([OH])[OH]", "free_energy_at_25_C_kJ_per_mol": {"ωB97M-V": 1.2, "PBE0-D3(BJ)": 3.6, "r²SCAN-D4": 1.2, "LC-ωPBE-D3(BJ)": 4.3, "CCSD(T)": 12.2, "ωB97M-V in C-PCM": -3.8}, "energy_without_thermal_terms_by_ωB97M-V_kJ_per_mol": 19.2}, "starts_in_the_search": 10294, "series": ["MO₂(OH)–OMO₂OH, in which what changes is the element M", "WO₂(OH)–OWO₂OH with each etchant"], "structures_ang": {"the separate cluster": ["O -0.228 2.588 -0.839", "W -0.956 1.049 -1.123", "O -0.570 0.574 -2.736", "O -2.811 1.260 -0.918", "O -0.239 -0.227 0.076", "W 1.154 -0.671 1.278", "O 2.332 -1.953 0.576", "O 2.083 0.738 1.639", "O 0.449 -1.233 2.748", "H -3.438 0.774 -1.482", "H 2.223 -2.899 0.780"], "the reactants' complex": ["O 0.117 -2.419 1.611", "W 0.305 -2.142 -0.106", "O 1.819 -2.896 -0.503", "O -0.916 -3.518 -0.728", "O 0.890 -0.317 -0.047", "W 1.212 1.444 -0.715", "O 2.931 1.407 -0.927", "O 0.570 1.153 -2.325", "O 1.035 3.372 -0.603", "O -0.074 -0.004 3.003", "O 0.029 -1.513 -2.328", "O -1.156 1.625 -0.124", "O -1.751 -1.032 -0.048", "O 1.236 1.724 1.518", "H -0.793 -3.881 -1.619", "H 0.172 3.769 -0.409", "H 0.311 -0.118 3.885", "H -0.022 -0.892 2.581", "H -0.836 -1.719 -2.716", "H 0.174 -0.544 -2.478", "H -1.331 2.026 0.745", "H -1.680 2.139 -0.762", "H -1.652 -0.051 -0.101", "H -2.365 -1.287 -0.754", "H 0.747 1.061 2.100", "H 1.029 2.613 1.847"], "saddle 1": ["O 2.072 0.347 2.246", "W 0.608 0.711 1.403", "O -0.155 -1.108 1.324", "O -1.525 1.136 0.667", "O 1.095 0.876 -0.267", "W -0.294 -0.720 -2.613", "O 0.659 0.399 -3.533", "O -1.123 -1.682 -3.791", "O -1.563 0.620 -1.923", "O 0.450 2.563 1.939", "O -0.624 0.552 3.384", "O 1.064 -1.821 -1.881", "O 3.277 -0.465 -1.246", "O -1.369 -1.766 -0.898", "H -1.618 0.918 -0.306", "H 0.308 -1.788 1.838", "H 2.659 0.163 -0.808", "H -2.303 -1.521 -0.794", "H -1.058 1.366 3.688", "H -1.513 1.481 -2.371", "H 1.950 -1.406 -1.674", "H -1.296 -0.148 3.415", "H 3.787 -0.863 -0.524", "H -0.318 3.056 1.608", "H -2.242 0.677 1.131", "H -0.930 -1.577 -0.013"], "the products' complex": ["O -2.196 -3.123 -1.309", "W -0.782 -2.186 -0.935", "O -1.060 -0.626 -1.689", "O -1.185 -1.728 0.882", "O 0.391 -3.016 -2.248", "W 0.352 2.007 1.297", "O -1.320 1.611 -0.260", "O -0.105 0.493 2.034", "O 1.592 2.644 2.324", "O 1.322 -1.420 -0.311", "O 0.148 -3.970 0.276", "O -1.038 3.216 1.898", "O 1.434 1.203 -0.128", "O 0.659 3.797 -0.172", "H -0.751 -0.950 1.309", "H -1.484 2.337 -0.882", "H 1.326 -2.763 -2.205", "H -0.011 4.496 -0.083", "H 0.276 -4.793 -0.224", "H 1.643 -1.774 0.533", "H -1.927 3.098 1.528", "H -0.332 -4.211 1.085", "H 2.157 1.703 -0.537", "H 1.398 -0.424 -0.247", "H -1.209 0.791 -0.816", "H 0.704 3.588 -1.120"]}, "run_times": ["search by a learned potential (OrbMol-v2) plus a model of solvation (26 atoms): 543 s on 32 vCPUs (AMD EPYC).", "convergence of saddles, with the descents to their ends, by B3LYP-D4 in C-PCM water, in PySCF, 2 runs (26 atoms): 545 to 881 s each on 16 vCPUs (AMD EPYC, Intel Xeon).", "relaxation of the lowest candidates by B3LYP-D4 in C-PCM water, in PySCF, 5 runs (26 atoms): 76 to 686 s each on 16 vCPUs (AMD EPYC, Intel Xeon).", "search by a learned potential (OrbMol-v2) plus a model of solvation, 5 runs (11 to 26 atoms): 97 to 793 s each on 16 vCPUs (AMD EPYC).", "vibrations by B3LYP-D4 in C-PCM water, in PySCF, 4 runs (26 atoms): 697 to 959 s each on 32 vCPUs (AMD EPYC, Intel Xeon).", "def2-TZVPD single points in PySCF, in four functionals in SMD water, and in ωB97M-V also in C-PCM and a vacuum, 6 runs (26 atoms): 941 to 1,571 s each on 8 vCPUs (AMD EPYC, Intel Xeon).", "relaxation of the lowest candidates by B3LYP-D4 in C-PCM water, in PySCF (11 atoms): 675 s on 8 vCPUs (Intel Xeon).", "vibrations by B3LYP-D4 in C-PCM water, in PySCF (11 atoms): 156 s on 16 vCPUs (AMD EPYC).", "relaxation of the lowest candidates by B3LYP-D4 in C-PCM water, in PySCF, 3 runs (3 to 15 atoms): 17 to 165 s each on 4 vCPUs (AMD EPYC).", "vibrations by B3LYP-D4 in C-PCM water, in PySCF, 3 runs (3 to 15 atoms): 7 to 242 s each on 4 vCPUs (AMD EPYC).", "search by a learned potential (OrbMol-v2) plus a model of solvation, 2 runs (3 to 7 atoms): 10 to 144 s each on 4 vCPUs (AMD EPYC).", "def2-TZVPD single points in PySCF, in four functionals in SMD water, and in ωB97M-V also in C-PCM and a vacuum, 4 runs (3 to 15 atoms): 18 to 511 s each on 4 vCPUs (AMD EPYC)."]}